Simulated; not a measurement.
{"formula": "Ba2AuAl3", "space_group": "Fmmm", "property": "electric field gradients and quadrupole couplings", "method": {"name": "r²SCAN", "program": "dft", "known_error": "These runs use's own PAW data, which differ from the ground state's."}, "notes": ["The gradients are for atoms at rest. Vzz is the tensor's principal value of largest size. A coupling is the size of eQVzz/h, for the isotope's tabulated quadrupole moment Q (Stone, IAEA, INDC(NDS)-0833, 2021). A site's number counts its element's sites in the structure's order.", "Spin–orbit coupling is left out, which can move the gradients at and beside Au. In our tests it moved some heavy elements' by next to nothing, and Bi's in Bi₂Se₃ by over half."], "values": {"sites": {"Ba1": {"Vzz_1e21_V_per_m2": -11.0, "asymmetry": 0.21, "isotope": "137Ba", "quadrupole_coupling_size_MHz": 62.7, "highest_NQR_line_MHz": 31.6}, "Ba2": {"Vzz_1e21_V_per_m2": -8.68, "asymmetry": 0.28, "isotope": "137Ba", "quadrupole_coupling_size_MHz": 49.5, "highest_NQR_line_MHz": 25.1}, "Au": {"Vzz_1e21_V_per_m2": 35.0, "asymmetry": 0.05, "Vzz_axis": "along b", "isotope": "197Au", "quadrupole_coupling_size_MHz": 463, "highest_NQR_line_MHz": 232}, "Al1": {"Vzz_1e21_V_per_m2": 1.2, "asymmetry": 0.12, "isotope": "27Al", "quadrupole_coupling_size_MHz": 4.26, "highest_NQR_line_MHz": 1.27}, "Al2": {"Vzz_1e21_V_per_m2": 1.47, "asymmetry": 0.19, "isotope": "27Al", "quadrupole_coupling_size_MHz": 5.22, "highest_NQR_line_MHz": 1.55}}}, "structure": {"cell": {"a": 9.064, "b": 10.347, "c": 15.589}, "sites": [["Ba", "8f", 0.25, 0.25, 0.25], ["Ba", "8h", 0, 0.2421, 0], ["Au", "8i", 0, 0, 0.1659], ["Al", "8i", 0, 0, 0.3308], ["Al", "16n", 0.2491, 0, 0.0849]], "relaxed_in": "r²SCAN", "starting_structure": "a calculated one from the Alexandria database"}, "ground_state": {"method": "r²SCAN", "program": "dft", "energy_above_hull_meV_per_atom": 100, "magnetic_order": "none"}, "notes_on_the_results": {"notes": ["By Löwdin's projections in the DFT code, Au's d orbitals hold 9.63 electrons, and dxy + dx²−y² − (dxz + dyz)/2 − dz² is −0.07, with z along the axis of Vzz. These counts move charge from anions to cations, so they compare only between sites with like neighbours, and to about 0.03 electron. A positive imbalance makes Vzz more positive, but uneven p orbitals, which aren't counted, often outweigh it.", "The gradient at Au is less sure than the known error says. Those of linear gold(I) were 11 to 38% too small, and those of square-planar gold(III) up to 1.9 mm/s off, most of all where the measured one is near zero.", "At Ba1, Ba2, Al1 and Al2, a coarser mesh of k-points may change the gradient by up to a quarter, or by 0.04 × 10²¹ V/m² where it is small."]}, "run_times": {"this_property": ["r²SCAN single point with electric field gradients (12 atoms, 480 k-points): 1.8 min on 4 vCPUs (Intel Xeon).", "r²SCAN single point with electric field gradients on a coarser k-mesh as a check (12 atoms, 245 k-points): 28 s on 4 vCPUs (Intel Xeon).", "r²SCAN single point (12 atoms, 245 k-points): 13 s on 16 vCPUs (AMD EPYC).", "Together these used 13 vCPU-minutes."]}}